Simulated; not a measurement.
{"formula": "Ni3S2", "space_group": "R32", "property": "sound speeds, the Debye temperature, and rough estimates of the thermal conductivity", "method": {"name": "Christoffel's equation for sound, starting from the crystal as relaxed in BEEF-vdW", "program": "VASP 6.6.1", "run_in": "BEEF-vdW", "by_quantity": ["Debye temperature, longitudinal speed of sound, transverse speed of sound: BEEF-vdW, from the elastic constants"], "in_general": "The elastic constants, from strained cells in the ground state's own method, give the speeds and the Debye temperature. Cahill's model gives the conductivity of a glass, and Slack's formula a rough one for the crystal, with no scattering calculated and the anharmonicity guessed from Poisson's ratio. In our test on 51 measured crystals, with r²SCAN's elastic constants, Slack's was typically off by a factor of 2.6, either way. The ground state's own program gives the stresses. Our own scripts fit the elastic constants to them, and apply the published formulas."}, "structure": {"cell": {"a": 5.771, "c": 7.172}, "sites": [["Ni", "9d", 0.7443, 0, 0], ["S", "6c", 0, 0, 0.2444]], "relaxed_in": "BEEF-vdW", "starting_structure": "a measured one from the Crystallography Open Database"}, "values": {"longitudinal_sound_speed_of_a_polycrystal_in_km/s": 5.65, "shear_sound_speed_of_a_polycrystal_in_km/s": 3.0, "Debye_mean_of_the_sound_speeds_in_km/s": 3.35, "highest_sound_speed_in_any_direction_in_km/s": 5.84, "lowest_sound_speed_in_any_direction_in_km/s": 2.77, "acoustic_impedance_of_a_polycrystal_in_MRayl": 32.7, "Debye_temperature_from_the_elastic_constants_in_K": 415, "least_lattice_thermal_conductivity_at_300_K_by_Cahill's_model_in_W/(m_K)": 0.99, "lattice_thermal_conductivity_at_300_K_by_Slack's_formula_in_W/(m_K)": null}, "notes_on_the_results": {"notes": ["Sound, from the elastic constants by VASP's BEEF-vdW: in a polycrystal 5.65 km/s lengthwise and 3.00 in shear, from a bulk modulus of 115 GPa, a shear modulus of 52.1 GPa and a density of 5.78 g/cm³. Its acoustic impedance is 32.7 MRayl.", "The three waves' speeds in km/s are 5.79, 3.01 and 2.77 along a; 5.84, 2.90 and 2.90 along c. Over all directions they range from 2.77 to 5.84.", "Debye temperature: 415 K, from a mean speed of 3.35 km/s, which is over the single crystal's directions and weights the slowest waves most.", "Cahill's model gives 0.99 W/(m K) at 300 K for the conductivity that its lattice would have as a glass, which is roughly the least that it could have.", "In BEEF-vdW it is a metal, whose electrons carry and scatter heat, so Slack's estimate is left out."]}, "run_times": {"this_calculation": ["The learned potential PET-OMat, finite-difference Hessian to precondition DFT's relaxation, 4 runs (5 atoms): 7 to 8 s each on 4 vCPUs (Intel Xeon), summing to 30 s.", "VASP, BEEF-vdW relaxation in a fixed cell for the elastic constants, 4 runs (5 atoms, 17×17×17 k-mesh, 3 steps): 16 to 32 min each on 16 vCPUs (Intel Xeon), summing to 82 min.", "Together these used 22 vCPU-hours."]}}